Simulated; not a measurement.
{"formula": "LiBaYCl6", "space_group": "P-31c", "property": "refractive index and optical absorption", "method": {"name": "r²SCAN+rVV10 by independent particles, moved to HSE06's gap, without excitons, local fields, phonons or spin–orbit coupling", "program": "dft", "known_error": "In our tests on 54 crystals with direct gaps over 1.2 eV, it missed the refractive index measured below the gap by 3% on average, while Abbe numbers were about a quarter too high, and absorption near the edge was often only half the measured."}, "notes": ["The onsets rest on HSE06's gap, which is too narrow in such halides, and leave out excitons, which lower a real edge and so take back part of that error. In our tests on five, that gap lay from 1.5 eV under the measured edge of absorption to 0.3 above it.", "Coordinates of k are in the reciprocal axes of the conventional cell.", "The remaining notes are on the crystal's structure and ground state.", "The gap of a halide in r²SCAN+rVV10 is typically 25 to 35% too narrow, by our tests."], "structure": {"cell": {"a": 6.715, "c": 13.202}, "sites": [["Li", "2c", "1/3", "2/3", 0.25], ["Ba", "2b", 0, 0, 0], ["Y", "2d", "2/3", "1/3", 0.25], ["Cl", "12i", 0.0076, 0.3725, 0.1368]], "relaxed_in": "r²SCAN+rVV10", "starting_structure": "a calculated one from the Alexandria database"}, "values": {"refractive_index_at_long_wavelengths": 1.69, "electronic_permittivity": 2.86, "refractive_index_at_589_nm": 1.71, "refractive_index_at_589_nm_by_polarisation": {"across c": 1.72, "along c": 1.71}, "birefringence_at_long_wavelengths": 0.003, "birefringence_at_589_nm": 0.003, "abbe_number": 43, "onset_of_direct_absorption_at_1_per_μm_eV": 6.75, "onset_above_band_gap_eV": 0.09, "onset_of_direct_absorption_at_10_per_μm_eV": 6.9, "direct_absorption_at_589_nm_per_μm": 0, "efficiency_of_an_ideal_solar_cell_0.5_μm_thick_by_direct_absorption_percent": 0.0}, "ground_state": {"method": "r²SCAN+rVV10", "program": "dft", "energy_above_hull_meV_per_atom": 51, "magnetic_order": "none"}, "notes_on_the_results": {"notes": ["Every transition is moved up by 0.93 eV, which makes the least direct gap 6.70 eV, as in HSE06. The band gap in HSE06 is 6.66 eV, and without phonons nothing is absorbed between the two.", "The transition across r²SCAN+rVV10's least direct gap, at a point near k = (0.29, 0.24, 0.05), is weak: its Kane energy 2|p|²/m is 0.01 eV, as a mean over polarisations (0.02 across c and 0.00 along c). The first transition at that point whose mean Kane energy is 1 eV or more lies 0.41 eV higher.", "Up to 14 eV, the mean ε₂, smoothed by 0.1 eV, has peaks of 4.1 at 7.3 eV and 4.2 at 9.6 eV."]}, "run_times": {"this_property": ["HSE06 single point with band energies (18 atoms, 12 k-points, bands at 5 k-points): 29 s on 16 vCPUs (Intel Xeon).", "r²SCAN+rVV10 single point with independent-particle optics (18 atoms, 48 k-points, 185 bands, k·p interpolation between the k-points): 61 s on 4 vCPUs (AMD EPYC).", "r²SCAN+rVV10 single point with independent-particle optics (18 atoms, 48 k-points, 1 k-point for the optics, 77 empty bands): 35 s on 4 vCPUs (AMD EPYC).", "Together these used 14 vCPU-minutes."]}}